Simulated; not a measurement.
{"conductor": "Mo (bcc)", "grain_boundary": "asymmetric 52.2° boundary (3 -4 0)/(2 -11 10) (Σ75)", "guest": "N", "series": ["One N atom in each repeat of the asymmetric 52.2° boundary (3 -4 0)/(2 -11 10) (Σ75) of Mo (bcc)"], "method_of_the_energies": "Plane-wave PAW DFT in our DFT code, at 0 K, without vibrations or spin–orbit coupling. The periodic cell has 296 atoms, and two boundaries about 16 Å apart, which an inversion makes alike. r²SCAN relaxed its atoms (to 0.015 eV/Å, on a coarser mesh, and without the program's test for saddles) and its third vector. The energies are single points on a mesh of 14 k-points in the whole zone, in a single layer along the normal, with a Gaussian smearing of 0.15 eV extrapolated to none, and with the search for lower electronic states on. Those in PBEsol and RPBE are on r²SCAN's structures, scaled evenly to each method's own bulk volume. The plane waves fade out smoothly around 540 eV in r²SCAN, 510 eV in PBEsol and 510 eV in RPBE. The segregation energy is the cost of moving the guest to the boundary from the perfect crystal, so a negative one favours the boundary. In the perfect crystal the guest has the lowest of 2 forms that r²SCAN relaxed, in holes that a learned potential proposed or in an atom's place. That cell is fixed, and has 144 sites and 64 k-points. Any of the host's atoms that are gained or lost count at the bulk's energy. The clean boundary has the same cutoffs and k-points.", "method_of_the_resistance": "Landauer transmission at zero bias between two semi-infinite perfect crystals, from plane-wave PAW DFT in our DFT code, in r²SCAN, PBEsol and LAK (the meta-GGA of Lebeda, Aschebrock and Kümmel), all on one structure. The junction's potential comes from a slab of 437 atoms, with about 15 Å or more of each crystal, k-points that span 38 Å or more, a Gaussian smearing of 0.1 eV and no search for lower electronic states. Each crystal's potential comes from a bulk run of its own. The plane waves fade out smoothly around 540 eV in r²SCAN, 510 eV in PBEsol and 570 eV in LAK. The conductance per area, G, is averaged over the electrons' energies at 300 K, with the atoms at rest, and is summed over 32 inequivalent k-points in r²SCAN, on a fixed mesh of 10×6. With G₁ and G₂ the perfect crystals' ballistic conductances, the specific resistance is 1/G − (1/G₁ + 1/G₂)/2, a formula that takes the arriving electrons' directions to be randomised. 1 fΩ m² is 10⁻¹⁵ Ω m². The junction is one boundary of the periodic cell, cut midway to the next on each side, and not relaxed again. The program's second, refined self-consistent run was left out.", "structure_found_by": "The clean boundary is the lowest that r²SCAN relaxed after a search on learned potentials. The learned potential PET-MAD relaxed one N atom in each of 250 of the boundary's holes, which gave 147 unlike sites that lie within 4 Å of its plane and beside a disturbed atom. This series takes that potential's three lowest, and others spread evenly over its ranks. This one was number 2 from the lowest, and r²SCAN relaxed it, with no annealing. The guests repeat with the cell.", "tests": "For three lone O and C atoms at such boundaries in Ru and Cu, finer meshes at the boundary changed the segregation energy by at most 0.025 eV (2.5%). A finer sum over k-points, with 15 Å of each crystal in place of 11, changed the added resistance by at most 3% of itself. Thicker grains weren't tested with a guest. Without one, grains about 1.7 times as thick changed the resistance by 7% in MoSi2, by 4% in Cu and by under 2% in seven other conductors. On 15 ordered grain boundaries in 11 conductors, 25 Å of each crystal in the slab changed the resistance by at most 0.5%. As a second code, SIESTA with TBtrans repeated 21 of our smaller general boundaries and faults in PBEsol, on the same structures and by the same formula. Of those, 9 had guests, and all were drawn at random. Our DFT code's whole resistance differed from SIESTA's by a median 0.9%, and by at most 19%.", "lab_check": "We found no usable measurement of what a known amount of an impurity adds to a boundary's resistance. On elemental metals' clean boundaries this method missed its lab check, as in earlier studies, since real polycrystals resisted up to several times as much. These energies haven't been compared with measurements.", "geometry": {"chosen": "At random, from the boundaries with unlike planes on the two sides that fit a small periodic cell, are turned by over 15° and lie over 10° from a symmetric one, leaving out those near Σ3 to Σ11. It stands for a general boundary, but isn't a draw from a real film's.", "lower grain": {"plane": "(3 -4 0)", "along_x": "[0 0 -1]"}, "upper grain": {"plane": "(2 -11 10)", "along_x": "[-1 -2 -2]"}, "disorientation_deg": 52.2, "that_smallest_equivalent_rotation's_axis_from_the_boundary's_normal_deg": 90, "sigma": 75, "largest_strain_of_either_grain_in_the_plane_percent": 0.0, "r²SCAN_lattice_constants_A": [3.151, 3.151, 3.151]}, "guests_per_nm2": 0.67, "segregation_energy_eV": {"r²SCAN": -2.04, "PBEsol": -2.01, "RPBE": -1.88}, "resistance": {"r²SCAN": {"specific_resistance_fOhm_m2": 0.968, "conductance_per_fOhm_m2": 0.5502, "perfect_crystal's_ballistic_conductance_per_fOhm_m2": {"lower grain": 1.19, "upper grain": 1.17}, "percent_of_channels_reflected": {"lower grain": 53.6, "upper grain": 52.9}, "percent_that_must_reflect_for_want_of_a_channel_at_the_same_wavevector_of_this_cell": {"lower grain": 6.0, "upper grain": 4.0}, "change_in_the_resistance_on_every_other_k_point_percent": -0.4}, "PBEsol": {"specific_resistance_fOhm_m2": 0.926, "conductance_per_fOhm_m2": 0.5718, "perfect_crystal's_ballistic_conductance_per_fOhm_m2": {"lower grain": 1.22, "upper grain": 1.21}, "percent_of_channels_reflected": {"lower grain": 53.3, "upper grain": 52.6}, "percent_that_must_reflect_for_want_of_a_channel_at_the_same_wavevector_of_this_cell": {"lower grain": 5.0, "upper grain": 4.0}, "change_in_the_resistance_on_every_other_k_point_percent": 0.1}, "LAK": {"specific_resistance_fOhm_m2": 1.02, "conductance_per_fOhm_m2": 0.5254, "perfect_crystal's_ballistic_conductance_per_fOhm_m2": {"lower grain": 1.15, "upper grain": 1.13}, "percent_of_channels_reflected": {"lower grain": 54.1, "upper grain": 53.4}, "percent_that_must_reflect_for_want_of_a_channel_at_the_same_wavevector_of_this_cell": {"lower grain": 6.0, "upper grain": 4.0}, "change_in_the_resistance_on_every_other_k_point_percent": -0.8}}, "its_range_across_methods_as_percent_of_their_mean": 10.0, "resistivity_that_one_such_boundary_across_a_line_every_10_nm_would_add_uOhm_cm": {"r²SCAN": 9.68, "PBEsol": 9.26, "LAK": 10.2}, "the_clean_boundary": {"r²SCAN_energy_J_m2": 2.03, "specific_resistance_fOhm_m2": {"r²SCAN": 0.945, "PBEsol": 0.906, "LAK": 0.999}}, "added_resistance": {"fOhm_m2": {"r²SCAN": 0.024, "PBEsol": 0.02, "LAK": 0.025}, "as_percent_of_the_clean": {"r²SCAN": 2.5, "PBEsol": 2.2, "LAK": 2.5}, "agreement": "Every method has the resistance rise.", "fOhm_m2_on_every_other_k_point": {"r²SCAN": 0.024, "PBEsol": 0.022, "LAK": 0.019}}, "the_boundary": {"about": "In r²SCAN, against the perfect crystal with as many atoms. An atom is disturbed if its dozen or so nearest neighbours lie, as a root mean square, over 0.27 Å from their places on either side. Those counts, the distances and the holes are of the host's atoms alone. A guest's neighbours reach to 1.25 times its shortest bond to another element, allowing for the atoms' sizes.", "guests": [{"height_over_the_boundary's_plane_A": 0.8, "neighbours_A": [["Mo", 2.08], ["Mo", 2.09], ["Mo", 2.09], ["Mo", 2.13], ["Mo", 2.17], ["Mo", 2.19]], "Voronoi_volume_A3": 9.9, "Bader_charge_e": -1.55}], "the_guest_in_the_bulk": {"sort": "an added atom", "neighbours_A": [["Mo", 1.94], ["Mo", 1.94], ["Mo", 2.18], ["Mo", 2.18], ["Mo", 2.18], ["Mo", 2.18]], "Voronoi_volume_A3": 9.2, "Bader_charge_e": -1.55}, "farthest_that_a_host_atom_moved_A": 0.24, "with_the_guests": {"repeat's_area_A2": 148.9, "excess_volume_A3_per_A2": 0.27, "disturbed_atoms_per_nm2": 31.6, "thickness_of_their_layer_A": 5.3, "change_in_pairs_within_3.8_A_per_nm2": {"Mo–Mo": -7.4}, "shortest_distances_A": {"Mo–Mo": {"here": 2.39, "in_the_bulk": 2.73}}, "roomiest_hole's_distance_to_its_atoms_A": {"here": 2.29, "in_the_bulk": 1.76}}, "clean": {"repeat's_area_A2": 148.9, "excess_volume_A3_per_A2": 0.23, "disturbed_atoms_per_nm2": 31.6, "thickness_of_their_layer_A": 5.2, "change_in_pairs_within_3.8_A_per_nm2": {"Mo–Mo": -7.4}, "shortest_distances_A": {"Mo–Mo": {"here": 2.39, "in_the_bulk": 2.73}}, "roomiest_hole's_distance_to_its_atoms_A": {"here": 2.23, "in_the_bulk": 1.76}}}, "structure": {"repeat_in_the_plane_A": [[9.4523, 0.0, 0.0], [-3.1508, 15.7539, 0.0]], "lower_crystal": {"fills_the_heights_below_A": -0.158, "vectors_A": [[-3.1508, 0.0, 0.0], [0.0, -15.7539, 0.0], [1.5754, -2.2055, 0.3151]], "atoms_A": [["Mo", 4.726, 7.877, 0.0]]}, "atoms_between_A": [["Mo", 4.727, 7.877, -0.003], ["Mo", -1.575, 7.877, 0.0], ["Mo", 1.575, 7.877, 0.003], ["Mo", 6.331, 5.671, 0.295], ["Mo", 3.181, 5.675, 0.297], ["Mo", 0.033, 5.671, 0.309], ["Mo", 4.765, 3.466, 0.603], ["Mo", 1.618, 3.461, 0.604], ["Mo", 7.917, 3.462, 0.609], ["Mo", 3.172, 1.25, 0.924], ["Mo", 6.314, 1.252, 0.928], ["Mo", 0.016, 1.25, 0.931], ["Mo", -1.595, 14.808, 1.273], ["Mo", 4.7, 14.808, 1.278], ["Mo", 1.552, 14.807, 1.288], ["Mo", 6.254, 12.62, 1.594], ["Mo", -0.043, 12.624, 1.599], ["Mo", 3.101, 12.618, 1.61], ["Mo", -1.621, 10.403, 1.894], ["Mo", 4.681, 10.413, 1.9], ["Mo", 1.536, 10.406, 1.918], ["Mo", 6.288, 8.179, 2.203], ["Mo", 0.006, 8.178, 2.203], ["Mo", 3.15, 8.179, 2.217], ["Mo", 7.923, 5.977, 2.519], ["Mo", 4.767, 5.989, 2.526], ["Mo", 1.618, 5.972, 2.528], ["Mo", 3.215, 3.805, 2.788], ["Mo", 6.37, 3.806, 2.789], ["Mo", 0.065, 3.797, 2.801], ["Mo", 1.622, 1.562, 3.083], ["Mo", 4.772, 1.565, 3.093], ["Mo", 7.915, 1.552, 3.101], ["Mo", 6.249, 15.1, 3.503], ["Mo", -0.048, 15.103, 3.53], ["Mo", 3.085, 15.114, 3.545], ["Mo", -1.66, 12.944, 3.803], ["Mo", 4.635, 12.963, 3.828], ["Mo", 1.486, 12.979, 3.857], ["Mo", -0.086, 10.752, 4.06], ["Mo", 6.209, 10.753, 4.072], ["Mo", 3.067, 10.722, 4.096], ["Mo", -1.608, 8.467, 4.339], ["Mo", 4.698, 8.508, 4.399], ["Mo", 1.605, 8.448, 4.402], ["Mo", 6.402, 6.243, 4.775], ["Mo", 3.247, 6.261, 4.792], ["Mo", 0.093, 6.237, 4.813], ["Mo", 4.871, 4.097, 4.994], ["Mo", 8.03, 4.096, 5.018], ["Mo", 1.723, 4.077, 5.022], ["Mo", 0.142, 1.87, 5.158], ["Mo", 6.425, 1.907, 5.163], ["Mo", 3.286, 1.891, 5.167], ["Mo", -1.734, 15.397, 5.737], ["Mo", 4.472, 15.366, 5.884], ["Mo", 6.096, 13.318, 6.125], ["Mo", 2.897, 13.215, 6.141], ["Mo", -0.249, 13.22, 6.151], ["Mo", 1.319, 15.388, 6.215], ["Mo", -1.779, 11.059, 6.215], ["Mo", 1.395, 10.999, 6.217], ["Mo", 4.559, 11.101, 6.235], ["Mo", -0.105, 8.781, 6.325], ["Mo", 6.258, 8.758, 6.44], ["Mo", 3.153, 8.753, 6.62], ["Mo", 4.881, 6.639, 6.938], ["Mo", -1.292, 6.538, 7.188], ["Mo", 8.232, 1.868, 7.22], ["Mo", 3.482, 4.263, 7.25], ["Mo", 1.781, 6.346, 7.258], ["Mo", 0.293, 4.137, 7.265], ["Mo", 1.998, 1.877, 7.266], ["Mo", 5.122, 1.998, 7.28], ["Mo", 6.64, 4.327, 7.302], ["Mo", 1.07, 8.757, 8.401], ["N", 5.093, 5.179, 8.421], ["Mo", -1.626, 9.4, 8.445], ["Mo", 5.203, 10.097, 8.477], ["Mo", 2.636, 10.997, 8.483], ["Mo", -0.058, 11.626, 8.517], ["Mo", 6.772, 12.335, 8.52], ["Mo", 4.192, 13.172, 8.522], ["Mo", -1.158, 14.628, 8.603], ["Mo", 1.476, 13.855, 8.612], ["Mo", 5.678, 15.345, 8.75], ["Mo", 6.172, 0.265, 8.967], ["Mo", 3.483, 0.981, 9.232], ["Mo", 0.725, 1.841, 9.409], ["Mo", 7.577, 2.659, 9.461], ["Mo", 4.932, 3.333, 9.555], ["Mo", 2.242, 4.015, 9.567], ["Mo", -0.296, 4.863, 9.682], ["Mo", 3.938, 6.208, 9.812], ["Mo", 6.633, 5.573, 9.837], ["Mo", 1.396, 6.92, 10.12], ["Mo", -1.202, 7.679, 10.235], ["Mo", 5.619, 8.375, 10.294], ["Mo", 3.056, 9.148, 10.429], ["Mo", 0.428, 9.958, 10.604], ["Mo", 7.254, 10.67, 10.655], ["Mo", 4.635, 11.401, 10.698], ["Mo", 2.005, 12.161, 10.777], ["Mo", -0.646, 12.886, 10.822], ["Mo", 6.186, 13.619, 10.884], ["Mo", 3.554, 14.34, 10.993], ["Mo", 0.898, 15.039, 11.117], ["Mo", 1.396, 0.017, 11.256], ["Mo", 8.197, 0.758, 11.37], ["Mo", 5.572, 1.485, 11.488], ["Mo", 2.929, 2.227, 11.613], ["Mo", 0.292, 2.982, 11.733], ["Mo", 7.109, 3.724, 11.809], ["Mo", 4.481, 4.456, 11.897], ["Mo", 1.882, 5.174, 12.027], ["Mo", -0.727, 5.916, 12.169], ["Mo", 6.098, 6.645, 12.251], ["Mo", 3.491, 7.383, 12.356], ["Mo", 0.884, 8.128, 12.505], ["Mo", -1.737, 8.869, 12.602], ["Mo", 5.118, 9.6, 12.69], ["Mo", 2.516, 10.352, 12.795], ["Mo", -0.124, 11.102, 12.898], ["Mo", 6.696, 11.84, 12.979], ["Mo", 4.076, 12.567, 13.063], ["Mo", 1.44, 13.293, 13.165], ["Mo", -1.2, 14.03, 13.26], ["Mo", 5.614, 14.752, 13.362], ["Mo", 2.974, 15.479, 13.47], ["Mo", 3.492, 0.458, 13.586], ["Mo", 0.85, 1.185, 13.694], ["Mo", 7.67, 1.917, 13.809], ["Mo", 5.044, 2.654, 13.916], ["Mo", 2.421, 3.393, 14.013], ["Mo", -0.214, 4.126, 14.123], ["Mo", 6.615, 4.862, 14.23], ["Mo", 4.002, 5.601, 14.336], ["Mo", 1.394, 6.337, 14.454], ["Mo", -1.231, 7.075, 14.564], ["Mo", 5.605, 7.819, 14.669], ["Mo", 3.002, 8.561, 14.774], ["Mo", 0.38, 9.302, 14.884], ["Mo", 7.204, 10.043, 14.99], ["Mo", 4.588, 10.781, 15.092], ["Mo", 1.966, 11.515, 15.189], ["Mo", -0.668, 12.249, 15.293], ["Mo", 6.156, 12.985, 15.395], ["Mo", 3.525, 13.712, 15.497], ["Mo", 0.892, 14.438, 15.601], ["Mo", -1.747, 15.169, 15.707]], "upper_crystal": {"fills_the_heights_above_A": 15.759, "vectors_A": [[-9.4523, 0.0, 0.0], [3.1508, -15.7539, 0.0], [-2.6256, 0.7352, 0.105]], "atoms_A": [["Mo", 1.404, -0.585, 15.707]]}}, "run_times": ["relaxations of the guest in the boundary's holes, on the learned potential PET-MAD (296 atoms): 1,207 s on 32 vCPUs (AMD EPYC).", "r²SCAN relaxation of the boundary with its guest, in our DFT code (296 atoms): 905 s on 32 vCPUs (Intel Xeon).", "r²SCAN single points of the grains' perfect crystals, in our DFT code, 2 runs (1 atoms): 7 to 11 s each on one H200.", "r²SCAN relaxation of the clean boundary, in our DFT code (294 atoms): 13 s on one H200.", "relaxations of the guest in the perfect crystal's holes, on the learned potential PET-MAD (145 atoms): 68 s on 32 vCPUs (AMD EPYC).", "r²SCAN relaxation of the guest in the perfect crystal, in our DFT code, 2 runs (144 to 145 atoms): 19 to 27 s each on one H200.", "r²SCAN single point of the perfect supercell, in our DFT code, 2 runs (144 atoms): 8 to 79 s each on one H200.", "r²SCAN single point of the guest in the perfect crystal, in our DFT code (145 atoms): 93 s on one H200.", "PBEsol relaxation of the bulk, in our DFT code (1 atoms): 7 s on 16 vCPUs (AMD EPYC).", "PBEsol single point of the guest in the perfect crystal, in our DFT code (145 atoms): 67 s on one H200.", "PBEsol single point of the perfect supercell, in our DFT code (144 atoms): 38 s on one H200.", "RPBE relaxation of the bulk, in our DFT code (1 atoms): 9 s on 16 vCPUs (AMD EPYC).", "RPBE single point of the guest in the perfect crystal, in our DFT code (145 atoms): 68 s on one H200.", "RPBE single point of the perfect supercell, in our DFT code (144 atoms): 38 s on one H200.", "r²SCAN single point of the bicrystal with its guests, in our DFT code (296 atoms): 179 s on one H100.", "PBEsol single point of the bicrystal with its guests, in our DFT code (296 atoms): 95 s on one H100.", "PBEsol single points of the grains' perfect crystals, in our DFT code (1 atoms): 12 s on one H200.", "RPBE single point of the bicrystal with its guests, in our DFT code (296 atoms): 99 s on one H100.", "RPBE single points of the grains' perfect crystals, in our DFT code (1 atoms): 12 s on one H200.", "r²SCAN single point of the bicrystal, in our DFT code (294 atoms): 154 s on one H200.", "PBEsol single point of the bicrystal, in our DFT code (294 atoms): 83 s on one H200.", "RPBE single point of the bicrystal, in our DFT code (294 atoms): 97 s on one H100.", "r²SCAN transmission in our DFT code (437 atoms): 923 s on one H100.", "PBEsol transmission in our DFT code (437 atoms): 822 s on one H100.", "LAK transmission in our DFT code (437 atoms): 1,061 s on one H100.", "r²SCAN transmission in our DFT code (436 atoms): 521 s on one H200.", "PBEsol transmission in our DFT code (436 atoms): 451 s on one H200.", "LAK transmission in our DFT code (436 atoms): 591 s on one H200.", "r²SCAN relaxation of the boundary with its guests taken out again, in our DFT code (294 atoms): 1,092 s on 32 vCPUs (AMD EPYC 9755)."]}